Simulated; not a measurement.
{"formula": "K2H2Po", "space_group": "C2/c", "property": "electric field gradients and quadrupole couplings", "method": {"name": "r²SCAN+rVV10", "program": "dft", "known_error": "In our tests on 74 crystals, 83 quadrupole couplings of various elements lay typically 10% from the measured ones, and within 25% four times in five, though small ones can be far off."}, "notes": ["The gradients are for atoms at rest. Vzz is the tensor's principal value of largest size. A coupling is the size of eQVzz/h, for the isotope's tabulated quadrupole moment Q (Stone, IAEA, INDC(NDS)-0833, 2021).", "Spin–orbit coupling is left out, which can move the gradients at and beside Po. In our tests it moved some heavy elements' by next to nothing, and Bi's in Bi₂Se₃ by over half.", "We haven't compared a gradient at Po with measurement, so the known error doesn't cover it.", "Our tests had no ²H.", "The remaining notes are on the crystal's structure and ground state.", "Nearly all the compounds of Po from which the hull is built are copies of like elements' compounds, so a missing competing phase is likelier than usual.", "Without spin–orbit coupling, the gap in r²SCAN+rVV10 of a compound of Pb, Bi or Po can be far wider than the real one, as it is in PbTe and Bi₂Te₃.", "With spin–orbit coupling a gap in r²SCAN+rVV10 is usually too narrow, so it needn't be nearer the real one than the gap without."], "structure": {"cell": {"a": 10.311, "b": 5.829, "c": 10.137, "beta": 110.58}, "sites": [["K", "8f", 0.1273, 0.2341, 0.1272], ["H", "8f", 0.223, 0.2942, 0.4822], ["Po", "4e", 0, 0.7302, 0.25]], "relaxed_in": "r²SCAN+rVV10", "starting_structure": "a guess, made by putting other elements into another crystal's structure, with its cell estimated from like compounds, by learned potentials and a fit to DFT's volumes"}, "values": {"sites": {"K": {"Vzz_1e21_V_per_m2": 0.32, "asymmetry": 0.1, "Vzz_axis": "at 61° to the line to its nearest atom, an H", "isotope": "39K", "quadrupole_coupling_size_MHz": 0.462, "highest_NQR_line_MHz": 0.231}, "H": {"Vzz_1e21_V_per_m2": 3.07, "asymmetry": 0.0, "isotope": "2H", "quadrupole_coupling_size_MHz": 0.212, "highest_NQR_line_MHz": 0.159}, "Po": {"Vzz_1e21_V_per_m2": -1.91, "asymmetry": 0.16}}}, "ground_state": {"method": "r²SCAN+rVV10", "program": "dft", "energy_above_hull_meV_per_atom": 0, "magnetic_order": "none"}, "notes_on_the_results": {"notes": ["Among the atoms of K, Vzz lies along 2 different directions."]}, "run_times": {"this_property": ["r²SCAN+rVV10 single point with electric field gradients (10 atoms, 160 k-points): 9 s on 16 vCPUs (Intel Xeon)."]}}